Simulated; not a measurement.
{"formula": "AgNi2AsO6", "space_group": "R3", "property": "band gap", "method": {"name": "HSE06, without phonons or spin–orbit coupling", "program": "dft", "known_error": "In our tests on 44 magnetic insulators of 3d metals, HSE06 missed the measured gap, mostly an edge of absorption, by 0.7 eV on average, and was usually too wide."}, "notes": ["Whether the gap is direct is judged in the zone of the magnetic cell, which is twice as large as the crystal's primitive cell and folds its bands.", "HSE06 can hold up moments and open a false gap in a compound that is really a metal, as many with one d electron or a mixed valence are.", "The remaining notes are on the crystal's structure and ground state.", "r²SCAN+U can choose the wrong magnetic order, or give one to a crystal that really has none."], "values": {"band_gap_eV": 1.22, "gap_type": "indirect, but nearly direct", "least_direct_gap_eV": 1.23, "sizes_of_the_largest_moments_within_atomic_spheres_μB": {"Ni": 1.71, "Ag": 0.67, "O": 0.26}}, "structure": {"cell": {"a": 5.074, "c": 13.908}, "sites": [["Ag", "3a", 0, 0, 0], ["Ni", "3a", 0, 0, 0.2007], ["Ni", "3a", 0, 0, 0.7111], ["As", "3a", 0, 0, 0.5095], ["O", "9b", 0.0278, 0.346, 0.1141], ["O", "9b", 0.0615, 0.687, 0.2658]], "relaxed_in": "r²SCAN+U (U = 2.4 eV on Ni)", "starting_structure": "a calculated one from the Alexandria database"}, "ground_state": {"method": "r²SCAN+U", "program": "dft", "energy_above_hull_meV_per_atom": 107, "band_gap_eV": 0.46, "magnetic_order": "antiferromagnetic"}, "run_times": {"this_property": ["HSE06 single point with band energies (20 atoms, 32 k-points, bands at 4 k-points, spin-polarised): 3.1 min on 16 vCPUs (Intel Xeon)."]}}